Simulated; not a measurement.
{"formula": "Y5Cu2", "space_group": "C2/c", "property": "orbital make-up of the electronic states", "method": {"name": "r²SCAN, with Löwdin's projections of the states", "program": "our DFT code", "known_error": "In our tests on 61 crystals, our DFT code and VASP agreed within 0.05 eV on a centre and 1 point on a share nine times in ten, but another choice of orbitals often changes a share by 10 to 60% of itself, and typically moves a centre by 0.1 eV, or by 0.3 for an early metal's d and 0.7 for a metal's p."}, "notes": ["Our DFT code projects the states on free atoms' orbitals, made orthogonal by Löwdin's method, and our own script averages over energy, so counts and shares are approximate.", "A shell's centre is the mean energy of the middle 80% of its filled states, over all its element's atoms, and its marks are the means around their 10% and 90% points. Its count includes its share of the bonds, so a formally empty shell has one too.", "Energies are from the Fermi level, and states are counted down to −12 eV, or −17 for Y 4d. A shell may have gaps between its marks, so its centre is a mean and needn't be a level. Weight in a distant band can pull a mark far out, and the centre too.", "Densities of states are of both spins, and are converged to about 5%, except beside narrow peaks and in dips. Those at the Fermi level are averaged over about 0.1 eV, so beside a steep edge they take in its tail.", "The rest of the states lies in shells that aren't named, such as most elements' outer s, or in no orbital, as between the atoms. Most metals' empty p shells aren't projected on, so their neighbours' counts and shares take in part of that weight.", "The d shell of Y is wide enough to take in part of the neighbours' states, so its weight in the filled states and at the Fermi level can be too high."], "structure": {"cell": {"a": 16.574, "b": 6.582, "c": 6.879, "beta": 95.96}, "sites": [["Y", "4e", 0, 0.0563, 0.25], ["Y", "8f", 0.0948, 0.3892, 0.9396], ["Y", "8f", 0.2184, 0.0589, 0.3031], ["Cu", "8f", 0.1092, 0.2066, 0.5587]], "relaxed_in": "r²SCAN", "starting_structure": "a calculated one from the Alexandria database"}, "values": {"filled_shells": {"Y 4d": {"electrons_per_atom": 2.1, "centre_eV": -1.17, "lower_mark_eV": -3.4, "upper_mark_eV": -0.2}, "Cu 3d": {"electrons_per_atom": 9.6, "centre_eV": -3.35, "lower_mark_eV": -3.5, "upper_mark_eV": -3.2}}, "states_at_the_fermi_level_per_eV_per_atom": 0.85, "mean_states_per_eV_per_atom_in_ranges_from_the_fermi_level": {"−1.5 to 0 eV": 0.85, "−0.3 to 0 eV": 1.35, "0 to 0.3 eV": 0.64, "0 to 1.5 eV": 1.09}, "shares_at_the_fermi_level_percent": {"Y 4d": 76, "Cu 3d": 2, "the rest": 22}, "states_at_the_fermi_level_per_eV_per_atom_of_its_element": {"Y 4d": 0.91, "Cu 3d": 0.073}}, "ground_state": {"method": "r²SCAN", "program": "our DFT code", "energy_above_hull_meV_per_atom": 18, "magnetic_order": "none"}, "notes_on_the_results": {"notes": ["Within 1.5 eV of the Fermi level the density of states, per eV and atom and averaged over about 0.1 eV, is highest (1.57) at +1.15 eV. Within 1.5 eV of the Fermi level it is lowest (0.33) at −1.25 eV."]}, "run_times": {"this_property": ["Our DFT code, r²SCAN single point with density of states (14 atoms, 180 k-points, 1,210-point k-mesh for the density of states): 79 s on 16 vCPUs (AMD EPYC)."]}}